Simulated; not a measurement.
{"formula": "Eu2ZnO2BrCl", "space_group": "I4mm", "property": "refractive index and optical absorption", "method": {"name": "r²SCAN by independent particles, moved to HSE06's gap, without excitons, local fields, phonons or spin–orbit coupling", "program": "dft", "known_error": "We have no test on magnets, and in our tests on 54 other crystals with direct gaps over 1.2 eV, it missed the refractive index measured below the gap by 3% on average."}, "notes": ["The onsets share the error of HSE06's gap. In our tests on three rock-salt chalcogenides of divalent europium, HSE06's gap was 1 to 1.5 eV narrower than the measured one, and we have no test on its other compounds.", "The remaining notes are on the crystal's structure and ground state.", "r²SCAN can make the volume of a compound of divalent Eu 5% too small.", "Going by its formulas, the lowest mixture of competing phases holds more trivalent Eu than the crystal does. r²SCAN binds that ion too weakly, and so puts the crystal too low against that mixture, by up to about 60 meV per atom.", "r²SCAN puts europium's filled 4f states too high, so the real gap may be much wider than r²SCAN's.", "r²SCAN can choose the wrong magnetic order, or give one to a crystal that really has none."], "caution": "Some of these results are doubtful; see the notes after them.", "structure": {"cell": {"a": 4.05, "c": 15.947}, "sites": [["Eu", "2a", 0, 0, 0], ["Eu", "2a", 0, 0, 0.204], ["Zn", "2a", 0, 0, 0.6016], ["O", "4b", 0, 0.5, 0.1037], ["Br", "2a", 0, 0, 0.7894], ["Cl", "2a", 0, 0, 0.4331]], "relaxed_in": "r²SCAN", "starting_structure": "a calculated one from the Open Quantum Materials Database"}, "values": {"refractive_index_at_long_wavelengths": 2.03, "electronic_permittivity": 4.12, "refractive_index_at_589_nm": 2.13, "refractive_index_at_589_nm_by_polarisation": {"across c": 2.08, "along c": 2.22}, "birefringence_at_long_wavelengths": 0.07, "birefringence_at_589_nm": 0.134, "abbe_number": null, "onset_of_direct_absorption_at_1_per_μm_eV": 2.5, "onset_above_band_gap_eV": 0.23, "onset_of_direct_absorption_at_10_per_μm_eV": 3.46, "direct_absorption_at_589_nm_per_μm": 0, "efficiency_of_an_ideal_solar_cell_0.5_μm_thick_by_direct_absorption_percent": 11.3}, "ground_state": {"method": "r²SCAN", "program": "dft", "energy_above_hull_meV_per_atom": 104, "magnetic_order": "ferromagnetic"}, "notes_on_the_results": {"notes": ["Every transition is moved up by 1.90 eV, which makes the least direct gap 2.42 eV, as in HSE06. The band gap in HSE06 is 2.26 eV, and without phonons nothing is absorbed between the two.", "The transition across r²SCAN's least direct gap, at Γ, is forbidden or nearly so: its Kane energy 2|p|²/m is under 0.01 eV. No transition at that point up to 3.0 eV higher has a mean Kane energy of 1 eV.", "Some polarisation reaches 1 per μm at 2.47 eV, and at 2.58 eV all of them do, a spread of 0.11 eV. By axis, it is first reached at 2.58 eV across c and 2.47 eV along c.", "Up to 9 eV, the mean ε₂, smoothed by 0.1 eV, has peaks of 1.5 at 3.8 eV and 1.6 at 4.5 eV.", "The mean index rises by 0.1780 from 656 to 486 nm, for an Abbe number of 6.4, which doesn't count, since the crystal absorbs at or near those wavelengths.", "Sunlight (AM1.5G) offers 9.5 mA/cm² above the band gap of 2.26 eV, of which a film 500 nm thick on a mirror, with no reflection at its front, absorbs 6.3 by direct transitions. With only the radiative loss of a perfect absorber with that gap, a film's efficiency would be 11.3%. That is as uncertain as the absorption near the edge.", "The shift exceeds the gap that it corrects, so the strength of the absorption near the edge is uncertain. Where that absorption is strong, the index is uncertain too, even at long wavelengths. In a magnet one shift for all transitions is crude, and those within an ion's own shell, which colour many such crystals, are missing. r²SCAN misplaces the f levels of Eu, so the transitions from or to them are unreliable."]}, "run_times": {"this_property": ["HSE06 single point with band energies (7 atoms, 75 k-points, bands at 5 k-points, spin-polarised): 24 s on 16 vCPUs (Intel Xeon).", "r²SCAN single point with independent-particle optics (7 atoms, 392 k-points, 196-point k-mesh for the optics, 94 bands, k·p interpolation between the k-points, spin-polarised): 74 s on 4 vCPUs (Intel Xeon).", "r²SCAN single point with independent-particle optics (7 atoms, 392 k-points, 1 k-point for the optics, 35 empty bands, spin-polarised): 2.1 min on 4 vCPUs (Intel Xeon).", "Together these used 20 vCPU-minutes."]}}